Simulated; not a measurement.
{"formula": "MgRh3Zn2", "space_group": "P4/mmm", "property": "electric field gradients and quadrupole couplings", "method": {"name": "r²SCAN", "program": "dft", "known_error": "In our tests on 74 crystals, 83 quadrupole couplings of various elements lay typically 10% from the measured ones, and within 25% four times in five, though small ones can be far off."}, "notes": ["The gradients are for atoms at rest. Vzz is the tensor's principal value of largest size. A coupling is the size of eQVzz/h, for the isotope's tabulated quadrupole moment Q (Stone, IAEA, INDC(NDS)-0833, 2021). A site's number counts its element's sites in the structure's order."], "caution": "Some of these results are doubtful; see the notes after them.", "structure": {"cell": {"a": 3.024, "c": 9.041}, "sites": [["Mg", "1a", 0, 0, 0], ["Rh", "1d", 0.5, 0.5, 0.5], ["Rh", "2h", 0.5, 0.5, 0.1771], ["Zn", "2g", 0, 0, 0.3373]], "relaxed_in": "r²SCAN", "starting_structure": "a calculated one from the Alexandria database"}, "values": {"sites": {"Mg": {"Vzz_1e21_V_per_m2": 0.13, "asymmetry": 0.0, "isotope": "25Mg", "quadrupole_coupling_size_MHz": 0.603, "highest_NQR_line_MHz": 0.181}, "Rh1": {"Vzz_1e21_V_per_m2": null}, "Rh2": {"Vzz_1e21_V_per_m2": 0.36, "asymmetry": 0.0}, "Zn": {"Vzz_1e21_V_per_m2": -0.14, "asymmetry": 0.0, "Vzz_axis": "along c", "isotope": "67Zn", "quadrupole_coupling_size_MHz": 0.417, "highest_NQR_line_MHz": 0.125}}}, "ground_state": {"method": "r²SCAN", "program": "dft", "energy_above_hull_meV_per_atom": 5, "magnetic_order": "none"}, "notes_on_the_results": {"notes": ["In 10²¹ V/m², Vzz comes out as −0.43 (asymmetry 0.00) at Rh1. That isn't given as a value, since it changes much with the k-points.", "At Zn, a coarser mesh of k-points changes the gradient by 14%.", "At Mg and Rh2, a coarser mesh of k-points may change the gradient by up to a quarter, or by 0.04 × 10²¹ V/m² where it is small."]}, "run_times": {"this_property": ["r²SCAN single point with electric field gradients (6 atoms, 4,704 k-points): 11 s on 16 vCPUs (AMD EPYC).", "r²SCAN single point with electric field gradients (6 atoms, 2,250 k-points): 21 s on 4 vCPUs (AMD EPYC).", "Together these used 4.3 vCPU-minutes."]}}